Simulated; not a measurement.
{"material": "WSSe (Se–W–S from the bottom) on WSSe (S–W–Se from the bottom), parallel, in a vertical field", "series": ["WSSe (Se–W–S from the bottom) on WSSe (S–W–Se from the bottom), parallel: the vertical field changes"], "method": "Plane-wave PAW DFT in VASP, for free-standing layers, in r²SCAN+rVV10, rev-vdW-DF2 and LDA at 380 eV and 12×12 k-points. Each method's structures were relaxed with no field or carriers, and their atoms are held, so only the electrons respond. A uniform field is applied across the layers, with a dipole correction. The stated field is the one in the vacuum, which is D/ε₀, and is positive upward. HSE06 gives single points on the r²SCAN+rVV10 structures, at 350 eV and 9×9 k-points. Levels are generalised Kohn–Sham ones, on the mesh and the lines of symmetry, or for HSE06 on its mesh and at the main method's edges and valleys. There is no spin or spin–orbit coupling. Each layer's type of structure is assumed, and it may never have been made in that form. The FFT grids are set by hand, so that compared runs share them, and VASP warns wherever one is under its accurate size.", "definitions": "A stacking's letters are its planes' sites from the bottom, with capitals for the anions and a space between layers. Two layers are parallel if the sites run the same way from the first plane of each to its second. In the eclipsed stacking the facing anions lie over each other, and the hollow ones are a third and two thirds of the cell's long diagonal from it. The bridge lies midway between the hollows. The second hollow is the first's mirror image, and so has these gaps and energies, and the opposite steps, at the opposite fields. The potential's step is the electrostatic potential in the vacuum above less that below, and so is positive where the dipole points up. Here the applied field's own drop is taken out, so the step has the layers' own dipole and the induced one. The screened thickness is the step's slope against the field, which for a uniform slab is its thickness times 1 − 1/ε. A gap is null where it wasn't calculated, or where the vacuum's own levels come near the conduction edge. Each list runs over the stated points.", "known_errors": ["The response to a field wasn't checked against measurements. With no field, r²SCAN+rVV10's steps are 10% off measured ones in bilayers and 20% in thicker stacks, for BN and dichalcogenides. It puts MoS₂'s above those of WS₂, MoSe₂ and WSe₂, where the one study of all four puts it lowest.", "With the atoms held, the lattice's own response is missing.", "Band edges and gaps weren't checked against measurements. These methods' gaps, HSE06's included, are usually under a free layer's quasiparticle gap."], "fields_V_per_nm": [-2, -1, -0.4, 0, 0.4, 1, 2], "first hollow (AbA BcB)": {"potential's_step_mV": {"r²SCAN+rVV10": [-2158.0, -1096.6, -460.1, -35.5, 389.1, 1025.6, 2087.0], "LDA": [-2202.2, -1125.6, -479.8, -49.0, 381.6, 1027.3, 2104.0], "HSE06": [-2139.7, null, null, -33.1, null, null, 2073.3]}, "screened_thickness_A": {"r²SCAN+rVV10": 10.61, "LDA": 10.77, "HSE06": 10.53}, "gap_eV": {"r²SCAN+rVV10": [1.537, 1.604, 1.61, 1.607, 1.6, 1.575, 1.487], "LDA": [1.415, 1.426, 1.426, 1.423, 1.417, 1.404, 1.372], "HSE06": [1.917, null, null, 2.027, null, null, 1.871]}}, "energies_meV_per_cell": {"the bridge over the first hollow (AbA BcB)": {"r²SCAN+rVV10": [13.02, 12.85, 12.75, 12.68, 12.61, 12.5, 12.31], "LDA": [16.53, 16.31, 16.18, 16.08, 15.98, 15.84, 15.58]}}, "r²SCAN+rVV10_structure_of_the_first_hollow": {"cell_A": [[2.803, -1.6183, 0.0], [2.803, 1.6183, 0.0], [0.0, 0.0, 24.0]], "fractional_positions": {"S": "0.0000 0.0000 0.2958; 0.3333 0.3333 0.7042", "W": "0.3333 0.3333 0.3596; 0.6667 0.6667 0.6403", "Se": "0.0000 0.0000 0.4305; 0.3333 0.3333 0.5695"}}, "run_times": ["r²SCAN+rVV10 relaxation in VASP, 3 runs (3 to 6 atoms): 95 to 297 s each on 8 vCPUs (AMD EPYC).", "r²SCAN+rVV10 relaxation in VASP (6 atoms): 309 s on 16 vCPUs (AMD EPYC).", "r²SCAN+rVV10 single point and bands in a field in VASP, 6 runs (6 atoms): 95 to 225 s each on 16 vCPUs (AMD EPYC).", "r²SCAN+rVV10 single point and bands in VASP (6 atoms): 132 s on 16 vCPUs (AMD EPYC).", "r²SCAN+rVV10 single point and bands in a field in VASP, 6 runs (6 atoms): 94 to 153 s each on 32 vCPUs (AMD EPYC).", "r²SCAN+rVV10 single point and bands in VASP (6 atoms): 92 s on 32 vCPUs (AMD EPYC).", "rev-vdW-DF2 relaxation in VASP, 3 runs (3 to 6 atoms): 100 to 234 s each on 8 vCPUs (AMD EPYC).", "rev-vdW-DF2 single point and bands in a field in VASP, 6 runs (6 atoms): 57 to 149 s each on 8 vCPUs (AMD EPYC, Intel Xeon).", "rev-vdW-DF2 single point and bands in VASP (6 atoms): 157 s on 8 vCPUs (AMD EPYC).", "rev-vdW-DF2 single point and bands in a field in VASP, 6 runs (6 atoms): 60 to 118 s each on 16 vCPUs (AMD EPYC, Intel Xeon).", "rev-vdW-DF2 single point and bands in VASP (6 atoms): 76 s on 16 vCPUs (Intel Xeon).", "LDA relaxation in VASP, 3 runs (3 to 6 atoms): 36 to 217 s each on 8 vCPUs (AMD EPYC).", "LDA single point and bands in a field in VASP, 6 runs (6 atoms): 58 to 140 s each on 8 vCPUs (AMD EPYC, Intel Xeon).", "LDA single point and bands in VASP (6 atoms): 94 s on 8 vCPUs (AMD EPYC).", "LDA single point and bands in a field in VASP, 6 runs (6 atoms): 51 to 91 s each on 16 vCPUs (AMD EPYC, Intel Xeon).", "LDA single point and bands in VASP (6 atoms): 76 s on 16 vCPUs (AMD EPYC).", "HSE06-D3(BJ) single point in VASP, 3 runs (6 atoms): 314 to 449 s each on 32 vCPUs (AMD EPYC)."]}